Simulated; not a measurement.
{"formula": "VIr2Pt", "space_group": "P4/mmm", "property": "plasma frequency and Fermi velocity", "method": {"name": "r²SCAN", "program": "The DFT code and BoltzTraP2 26.3.1", "known_error": "In our tests on 28 metals, its plasma frequencies missed the measured ones by 13% in the median and were mostly too high, most of all in the magnets Fe and FeSn, at 1.7 and 2.6 times the measured."}, "notes": ["BoltzTraP2 interpolated the bands from 322 irreducible k-points. The sums over the Fermi surface are at 300 K, without spin–orbit coupling. The plasma frequency is Drude's, unscreened. All electrons are taken to have one mean free path λ, which isn't calculated. Correlations that make electrons heavier are left out.", "These are the figures of the magnetic order that is given, and can change much with that order.", "The remaining notes are on the crystal's structure and ground state.", "r²SCAN can give a metal moments that are too large, or that the real one lacks, and can choose the wrong order."], "values": {"plasma_frequency_eV": 5.98, "rms_fermi_velocity_1e5_m_per_s": 5.34, "resistivity_times_mean_free_path_1e-16_ohm_m2": 8.05, "lowest_plasma_frequency_eV": 5.98, "highest_plasma_frequency_eV": 5.99, "resistivity_times_mean_free_path_along_best_axis_1e-16_ohm_m2": 7.94, "resistivity_times_mean_free_path_along_worst_axis_1e-16_ohm_m2": 8.27, "spin_polarisation_of_current_percent": 19}, "structure": {"cell": {"a": 3.863, "c": 3.778}, "sites": [["V", "1a", 0, 0, 0], ["Ir", "2e", 0, 0.5, 0.5], ["Pt", "1c", 0.5, 0.5, 0]], "relaxed_in": "r²SCAN", "starting_structure": "a calculated one from the Alexandria database"}, "ground_state": {"method": "r²SCAN", "program": "dft", "energy_above_hull_meV_per_atom": 56, "magnetic_order": "ferromagnetic"}, "notes_on_the_results": {"notes": ["The plasma frequency is 5.98 eV in the ab plane and 5.99 along c, with a root mean square of 5.98.", "The resistivity times λ is 7.94 × 10⁻¹⁶ Ω m² in the ab plane and 8.27 along c, with a harmonic mean of 8.05.", "The mean plasma frequency is 4.62 eV for the majority spin and 3.80 eV for the minority spin, which add in squares. In these sums the two spins have 0.50 and 0.17 states per eV and atom, with root-mean-square velocities of 4.78 and 6.73 × 10⁵ m/s. With one relaxation time, the current's spin polarisation is 19%, in favour of the majority spin."]}, "run_times": {"this_property": ["r²SCAN single point with band energies (4 atoms, 3,456 k-points, bands at 135 k-points, spin-polarised): 48 s on 4 vCPUs (Intel Xeon).", "r²SCAN single point with band energies, 2 runs (4 atoms, 3,456 k-points, spin-polarised): 16 s (bands at 322 k-points) and 25 s (bands at 320 k-points) on 16 vCPUs (Intel Xeon).", "BoltzTraP2, band interpolation and Boltzmann transport, 2 runs (4 atoms, 14 bands): 21 s (135 irreducible k-points) and 26 s (322 irreducible k-points) on 4 vCPUs (AMD EPYC).", "Together these used 17 vCPU-minutes."]}}